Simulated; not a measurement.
{"formula": "CaBr2", "space_group": "Pnnm", "property": "relaxed structure and ground state", "method": {"name": "vdW-DF-cx", "program": "VASP 6.6.1", "in_general": "The crystal is relaxed with density functional theory in VASP, a plane-wave PAW code, using vdW-DF-cx, a nonlocal van der Waals functional, with spin. DFT starts from a learned potential's guess (PET-MAD or PET-OMat) where that lies near the starting structure, and from the starting structure too where the guess goes far. A few collinear magnetic orders are tried wherever a moment survives, and the relaxation keeps the starting symmetry unless such an order lowers it. All this is at 0 K, for perfectly ordered crystals, without zero-point energy, spin–orbit coupling or a Hubbard U. VASP gives the energies, forces and stresses, and our own optimiser moves the atoms and the cell, with the stress corrected for the finite cutoff."}, "structure": {"cell": {"a": 6.486, "b": 6.895, "c": 4.29}, "sites": [["Ca", "2a", 0, 0, 0], ["Br", "4g", 0.2544, 0.3456, 0]], "relaxed_in": "vdW-DF-cx", "starting_structure": "a measured one from the Crystallography Open Database", "before_relaxation": {"space_group": "Pnnm", "cell": {"a": 6.584, "b": 6.871, "c": 4.342}, "sites": [["Ca", "2a", 0, 0, 0], ["Br", "4g", 0.275, 0.325, 0]]}}, "values": {"volume_Å3_per_atom": 31.98, "density_g_per_cm3": 3.46, "formation_energy_eV_per_atom": -2.075, "band_gap_eV": 4.56, "least_direct_gap_eV": 4.56, "magnetic_order": "none"}, "measured": ["Measured at an unlisted temperature: a = 6.584 Å, b = 6.871 Å and c = 4.342 Å (Brackett et al., Journal of Inorganic and Nuclear Chemistry 25, 1295, 1963; COD 4031227). The relaxed volume is 2.3% smaller. In the measured cell, the relaxed fractional coordinates put every atom within 0.20 Å of its measured place."], "notes_on_the_results": {"notes": ["Relaxed CaBr₂: space group Pnnm, 6 atoms in the primitive cell, 31.98 Å³ per atom, 3.46 g/cm³", "Neighbours: Ca has 6 Br (4 at 2.88 and 2 at 2.90 Å) [CaBr₆ octahedron, angles 84 to 96°]. Br has 3 Ca (2 at 2.88 and 1 at 2.90 Å).", "Formation energy: −2.075 eV per atom, from fcc Ca (space group Fm-3m) and solid Br₂ (space group Cmce).", "Magnetism: no moments survive from a start with parallel spins.", "Band gap (vdW-DF-cx): 4.56 eV, direct, at Γ."]}, "run_times": {"this_calculation": ["VASP, vdW-DF-cx single point, 2 runs (6 atoms): 34 s (24 k-points, spin-polarised, light settings) and 36 s (120 k-points) on 16 vCPUs.", "The learned potential PET-OMat, finite-difference Hessian to precondition DFT's relaxation (6 atoms): 10 s on 4 vCPUs (AMD EPYC).", "VASP, vdW-DF-cx relaxation (6 atoms, 24 k-points, 3 steps): 94 s on 16 vCPUs (AMD EPYC).", "VASP, vdW-DF-cx single point with band energies (6 atoms, 48 k-points, bands at 91 k-points): 50 s on 16 vCPUs (Intel Xeon).", "Together these used 58 vCPU-minutes."]}}